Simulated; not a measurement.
{"formula": "AgIn2SbTe2", "space_group": "Cmc2_1", "property": "point defect", "of": {"defect": "N on Te's site"}, "method": {"name": "HSE06 supercell at one k-point, with the atoms held where r²SCAN+rVV10 left them after a search in PBEsol, and corrected for its size", "program": "VASP 6.6.1, with our DFT code for the band gap and the permittivities, and pydefect 0.10.1 for the correction"}, "notes": ["Only the nearest neighbours are listed, so longer bonds may be left out.", "A shallow level's depth isn't the hybrid's own, since the model takes its mass and permittivity from the study in r²SCAN.", "The remaining notes are on the crystal's structure and ground state.", "r²SCAN+rVV10 puts Cu's and Ag's filled d levels too high, so such a compound's gap is typically 0.6 to 1.1 eV too narrow, and can close."], "caution": "Some of these results are doubtful; see the notes after them.", "structure": {"cell": {"a": 13.727, "b": 7.895, "c": 7.571}, "sites": [["Ag", "4a", 0, 0.1789, 0], ["In", "8b", 0.154, 0.3202, 0.4859], ["Sb", "4a", 0, 0.1376, 0.3532], ["Te", "8b", 0.168, 0.3369, 0.8666]], "relaxed_in": "r²SCAN+rVV10", "starting_structure": "a calculated one from the Alexandria database"}, "values": {"host_band_gap_eV": 0.47, "stable_charges": [0, -1], "transition_levels": [{"charges": "0/-1", "above_valence_band_eV": 0.07, "below_conduction_band_eV": 0.4, "kind": "shallow acceptor"}]}, "ground_state": {"method": "r²SCAN+rVV10", "program": "our DFT code", "energy_above_hull_meV_per_atom": 85, "magnetic_order": "none"}, "notes_on_the_results": {"notes": ["Charges from +1 to −1 were calculated, in a supercell of 48 atoms whose images lie 10.9 Å apart. There, at one mean-value k-point, away from Γ, VASP relaxed ten defect structures with PBEsol, and then, with r²SCAN+rVV10, the best at each charge that the defect held. A relaxation stops, often at its first step in the second functional, once it is predicted to gain under 4 meV more in the first or 8 meV in the second, and that gain is counted. One that runs out of steps may have up to 50 meV left. The size correction (after Kumagai and Oba) uses a static permittivity of 13.1 to 16.0 by axis, from our DFT code's perturbation theory with r²SCAN. That functional gives this crystal a direct gap of only 0.37 eV, so the permittivity is a rough one, from a coarse k-mesh that avoids the points of high symmetry.", "VASP then ran HSE06 on two of the defect's structures and on the perfect cell, with the atoms held. Those are the states that were stable in r²SCAN or might become so, and the hybrid hasn't tested any other charge. The valence-band top is the perfect cell's highest level, moved by r²SCAN's step from its k-point to the true top, and the gap of 0.5 eV is HSE06's by our DFT code. These values leave out spin–orbit coupling, which narrows the ground state's gap by 0.08 eV.", "As the Fermi level rises through the gap, the defect's charge goes from 0 to −1. (0/−1) is shallow: no deeper state of its hole was found, and a hydrogen-like model with a calculated band mass of 1 free-electron masses binds it by roughly 0.068 eV. No positive state was found to be stable in the gap.", "Counting from the valence-band top, the study from r²SCAN+rVV10's energies, in the same gap, has (0/−1) shallow, about 0.068 eV from the valence-band top by a hydrogen-like model.", "At a charge of −1, it has 3 In at 2.18 Å and 1 Ag at 2.33 Å, where Te had 1 Ag at 2.81 Å and 3 In at 2.86 to 2.89 Å."], "on_the_method": {"known_error": "Only two deep acceptors' levels were checked, which were 0.06 and 0.13 eV deeper than measured."}}, "run_times": {"this_property": ["Our DFT code, r²SCAN single point, 2 runs (12 atoms): 17 s (3×3×3 k-mesh) and 32 s (96 k-points) on 4 vCPUs (AMD EPYC).", "Our DFT code, r²SCAN single point with band energies (12 atoms, 72 k-points, bands at 76 k-points): 24 s on 16 vCPUs (AMD EPYC).", "Our DFT code, r²SCAN single point with band energies, 5 runs (12 atoms, 72 k-points): from 34 s (bands at 7 k-points) to 37 s (bands at 10 k-points) on 4 vCPUs (AMD EPYC), summing to 2.9 min.", "Our DFT code, HSE06 single point with band energies, 2 runs (12 atoms, 36 k-points): 3.8 min (bands at 4 k-points) and 5.8 min (bands at 3 k-points) on 16 vCPUs (Intel Xeon).", "Our DFT code, HSE06 single point (12 atoms, 36 k-points): 4.2 min on 16 vCPUs (Intel Xeon).", "Our DFT code, r²SCAN single point with band energies (12 atoms, 60 k-points, bands at 4 k-points): 22 s on 4 vCPUs (Intel Xeon).", "Our DFT code, r²SCAN DFPT permittivity and Born charges with their ground state (12 atoms, 3×3×3 k-mesh): 3.1 min on 16 vCPUs (AMD EPYC).", "Our DFT code, r²SCAN DFPT Γ-point phonons with their ground state (12 atoms, 3×3×3 k-mesh): 54 min on 16 vCPUs (Intel Xeon).", "pydefect, finite-size charge corrections, 10 runs: 2 to 3 s each on 4 vCPUs, summing to 24 s.", "Its runs, timed or not, include those on the perfect crystal, and the semilocal search for the defect's structures."]}}